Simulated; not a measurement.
{"formula": "Ca2SbS", "space_group": "R-3m", "property": "optical response and colour of a metal", "method": {"name": "r²SCAN+rVV10", "program": "dft", "known_error": "In our tests on 21 metals, its reflectance near 633 nm missed the measured one by 4 percentage points in the median, but by 19 to 28 in copper, TiN and AuAl₂, and in an earlier test by 38 in VN."}, "notes": ["The spectrum is that of independent particles, without local fields or spin–orbit coupling. The free electrons' damping isn't calculated, but taken as 0.1 eV. The transitions between bands are smeared by 0.1 eV, and their lifetimes, which would smooth peaks and dips, are left out.", "The lowest plasmon is taken as the first energy at which ε₁ rises through zero with an ε₂ under 2, or under 5 if that zero is sharp. The strongest peak of energy loss can lie far higher."], "structure": {"cell": {"a": 4.027, "c": 22.821}, "sites": [["Ca", "6c", 0, 0, 0.2378], ["Sb", "3a", 0, 0, 0], ["S", "3b", 0, 0, 0.5]], "relaxed_in": "r²SCAN+rVV10", "starting_structure": "a calculated one from the Alexandria database"}, "values": {"unscreened_plasma_energy_of_free_electrons_eV": 3.72, "least_unscreened_plasma_energy_over_polarisations_eV": 0.18, "polarisation_of_plasmon_and_onset": "across c", "lowest_plasmon_eV": 2.36, "interband_onset_eV": 0.71, "width_of_clear_window_above_plasmon_eV": 0.0, "reflectance_percent": {"450 nm": 16, "550 nm": 31, "633 nm": 53, "650 nm": 54}, "permittivity_at_633_nm": {"ε1": 0.61, "ε2": 1.6}, "dip_in_reflectance": {"wavelength_nm": 480, "reflectance_percent": 14}, "interband_ε2": {"0.5 eV": 0.0, "0.75 eV": 1.4, "1 eV": 7.7, "1.25 eV": 8.7, "1.5 eV": 4.9, "2 eV": 1.3, "3 eV": 3.2, "5 eV": 6.2}, "colour_CIELAB": {"L*": 65, "a*": 19, "b*": 31, "C*": 36}, "sunlight_absorbed_by_an_opaque_piece_percent": 56, "daylight_through_a_10_nm_film_percent": 74, "width_of_hyperbolic_range_eV": 0.74, "absorption_of_a_small_sphere_in_water_um2_per_um3": {"400 to 700 nm": 25, "700 to 1350 nm": 8.7}, "mean_interband_ε2_from_800_to_2500_nm": 5.1}, "ground_state": {"method": "r²SCAN+rVV10", "program": "dft", "energy_above_hull_meV_per_atom": 108, "magnetic_order": "none"}, "notes_on_the_results": {"notes": ["A reflectance is a flat surface's at normal incidence, and the colour is that of its mirror reflection in daylight. They and ε are means over polarisations. The film is free-standing, and the sunlight is AM1.5G. The sphere is far smaller than the wavelength, and a value for a range is a mean over photon energy. The dip is the lowest clear local minimum from 390 to 750 nm, and its place is only rough.", "The crystal is so anisotropic that the film is calculated from the whole tensor of ε, and not from its mean. The film's value is the daylight that passes through flat grains which are much wider than the wavelength, averaged over all their orientations, for unpolarised light that falls face on. A single crystal 10 nm thick would pass 65 to 85%, depending on its orientation. A film whose grains are far smaller than its thickness would pass 73%, by Bruggeman's effective medium. We haven't tested either model of the grains against a measured film, and grains of a size between them can give a value outside both.", "The free electrons' plasma energy is 3.72 eV (4.6 across c and 0.2 along c). The plasmon is given for light polarised across c, where the crystal conducts best. With the transitions between bands, the lowest plasmon lies at 2.36 eV, where that polarisation's ε₁ rises through zero and ε₂, with the free electrons' part, is 1.3. By axis, the lowest plasmons are: 2.36 eV across c and none under 8 eV along c.", "Up to 8 eV, the mean ε₂ of the transitions between bands has local peaks of 8.6 at 1.2 eV, 7.5 at 4.7 eV and 7.3 at 5.4 eV. For light polarised across c, the ε₂ of the transitions between bands first reaches 1 at 0.71 eV. It is over 1 at the plasmon, so no clear window, in which it would stay under 1, opens there.", "At 633 nm, by axis, ε is −3.7 + 2.1i across c and 9.2 + 0.64i along c. Depending on the polarisation, it reflects 67% across c and 26% along c, a contrast of 41 points.", "Between 0.5 and 5 eV, a small sphere of it in water absorbs with its most prominent peak at 2.01 eV, where its cross-section for each volume is 76 μm² per μm³ and ε is −3.1 + 1.8i for the polarisation that absorbs most. The sphere's plasmon needs ε₁ near −3.5 and a small ε₂.", "From 1.43 eV to 2.17 eV the crystal is hyperbolic: ε₁ is negative for one polarisation and positive for another, and in both larger in size than ε₂. The loss matters least at 1.96 eV, where ε is −3.7 + 2.1i across c and 9.2 + 0.64i along c. Its lower end is set by the negative ε₁, and just beyond it ε is −10 + 10i across c. Its upper end is set by the negative ε₁, and just beyond it ε is −1.3 + 1.4i across c. The next widest such range is from 0.30 to 0.86 eV."]}, "run_times": {"this_property": ["r²SCAN+rVV10 single point with independent-particle optics (4 atoms, 578 k-points, 289-point k-mesh for the optics, 61 bands, k·p interpolation between the k-points): 58 s on 4 vCPUs (Intel Xeon)."]}}